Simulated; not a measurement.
{"formula": "Cu2NiSi", "space_group": "I-4m2", "property": "band gap", "method": {"name": "HSE06, without phonons or spin–orbit coupling", "program": "dft", "known_error": "In our tests HSE06 closed several narrow gaps, of up to 0.3 eV, and an optical one of 0.75 eV. A zero can also be false where the real crystal has a lower symmetry."}, "values": {"band_gap_eV": 0.0}, "structure": {"cell": {"a": 3.605, "c": 6.852}, "sites": [["Cu", "2a", 0, 0, 0], ["Cu", "2c", 0, 0.5, 0.25], ["Ni", "2b", 0, 0, 0.5], ["Si", "2d", 0, 0.5, 0.75]], "relaxed_in": "r²SCAN", "starting_structure": "a calculated one from the Alexandria database"}, "ground_state": {"method": "r²SCAN", "program": "dft", "energy_above_hull_meV_per_atom": 70, "band_gap_eV": 0.0, "magnetic_order": "none"}, "run_times": {"this_property": ["HSE06 single point with band energies (4 atoms, 432 k-points, bands at 4 k-points): 14 s on 16 vCPUs (AMD EPYC)."]}}